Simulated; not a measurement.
{"formula": "BaY2CuO5", "space_group": "Pnma", "property": "a calculation that gave no result", "of": "the electronic and static permittivities, Born charges and optical vibrations at Γ", "method": {"name": "the dielectric response, starting from the crystal as relaxed in HSEsol", "program": "our DFT code", "in_general": "Perturbation theory gives the electronic permittivity and, except in most magnets, the Born charges. Where it can't take the ground state's functional, another stands in. Harmonic vibrations give the ions' part. Against measurements, r²SCAN's electronic permittivity was typically 5% off (HSE06's 2%), at worst 31% high or 66% low, and the top frequency 3%. Across 120 crystals, r²SCAN's static permittivity was typically 4% off below 20, and 21% above. Our DFT code gives the electrons' response and force constants. A repeat uses VASP. Our own scripts take slopes where runs give only forces or Berry phases, impose symmetry and sum rules, find the modes, and apply Gonze and Lee's formulas."}, "notes": ["Its times may leave out other runs that it had begun."], "structure": {"cell": {"a": 12.033, "b": 5.599, "c": 7.072}, "sites": [["Ba", "4c", 0.0953, 0.25, 0.069], ["Y", "4c", 0.2118, 0.25, 0.6156], ["Y", "4c", 0.426, 0.25, 0.8961], ["Cu", "4c", 0.3399, 0.25, 0.2859], ["O", "4c", 0.4001, 0.25, 0.5803], ["O", "8d", 0.0676, 0.5075, 0.6651], ["O", "8d", 0.2277, 0.0048, 0.3552]], "relaxed_in": "HSEsol", "starting_structure": "a measured one from the Crystallography Open Database"}, "notes_on_the_results": {"notes": ["It was stopped before it finished."]}, "run_times": {"this_calculation": ["Our DFT code, HSEsol DFPT Γ-point phonons with their ground state, unfinished (72 atoms, 4 k-points, spin-polarised): 15 h on 32 vCPUs (AMD EPYC)."]}}